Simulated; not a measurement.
{"formula": "Sr3Au4Zn2In2", "space_group": "P-3m1", "property": "optical response and colour of a metal", "method": {"name": "r²SCAN", "program": "dft", "known_error": "In our tests on 21 metals, its reflectance near 633 nm missed the measured one by 4 percentage points in the median, but by 19 to 28 in copper, TiN and AuAl₂, and in an earlier test by 38 in VN."}, "notes": ["The spectrum is that of independent particles, without local fields or spin–orbit coupling. The free electrons' damping isn't calculated, but taken as 0.1 eV. The transitions between bands are smeared by 0.1 eV, and their lifetimes, which would smooth peaks and dips, are left out.", "A reflectance is a flat surface's at normal incidence, and the colour is that of its mirror reflection in daylight. They and ε are means over polarisations. The film is free-standing and has that mean ε, and the sunlight is AM1.5G. The sphere is far smaller than the wavelength, and a value for a range is a mean over photon energy. The dip is the lowest clear local minimum from 390 to 750 nm, and its place is only rough.", "r²SCAN puts the filled d bands of Au too high, so any transitions from them begin too low, in a true metal by some tenths of an eV.", "The lowest plasmon is taken as the first energy at which ε₁ rises through zero with an ε₂ under 2, or under 5 if that zero is sharp. The strongest peak of energy loss can lie far higher."], "structure": {"cell": {"a": 4.604, "c": 15.525}, "sites": [["Sr", "1a", 0, 0, 0], ["Sr", "2c", 0, 0, 0.2675], ["Au", "2d", "1/3", "2/3", 0.1304], ["Au", "2d", "1/3", "2/3", 0.6151], ["Zn", "2d", "1/3", "2/3", 0.8649], ["In", "2d", "1/3", "2/3", 0.4339]], "relaxed_in": "r²SCAN", "starting_structure": "a calculated one from the Alexandria database"}, "values": {"unscreened_plasma_energy_of_free_electrons_eV": 4.68, "least_unscreened_plasma_energy_over_polarisations_eV": 3.12, "polarisation_of_plasmon_and_onset": "across c", "lowest_plasmon_eV": 4.43, "interband_onset_eV": null, "width_of_clear_window_above_plasmon_eV": 0.0, "reflectance_percent": {"450 nm": 51, "550 nm": 56, "633 nm": 62, "650 nm": 62}, "permittivity_at_633_nm": {"ε1": -7.8, "ε2": 14}, "dip_in_reflectance": {"wavelength_nm": 460, "reflectance_percent": 50}, "interband_ε2": {"0.5 eV": 71, "0.75 eV": 43, "1 eV": 19, "1.25 eV": 14, "1.5 eV": 15, "2 eV": 13, "3 eV": 10, "5 eV": 4.7}, "plasmonic_quality_−ε1/ε2_at_633_nm": 0.55, "colour_CIELAB": {"L*": 80, "a*": 4, "b*": 4, "C*": 5}, "sunlight_absorbed_by_an_opaque_piece_percent": 35, "daylight_through_a_10_nm_film_percent": 35, "width_of_hyperbolic_range_eV": 0.0, "absorption_of_a_small_sphere_in_water_um2_per_um3": {"400 to 700 nm": 22, "700 to 1350 nm": 7.2}, "mean_interband_ε2_from_800_to_2500_nm": 29}, "ground_state": {"method": "r²SCAN", "program": "dft", "energy_above_hull_meV_per_atom": 76, "magnetic_order": "none"}, "notes_on_the_results": {"notes": ["The free electrons' plasma energy is 4.68 eV (5.3 across c and 3.1 along c). The plasmon is given for light polarised across c, where the crystal conducts best. With the transitions between bands, the lowest plasmon lies at 4.43 eV, where that polarisation's ε₁ rises through zero and ε₂, with the free electrons' part, is 2.4. With such a loss a zero counts only if its width is under a fifth of its energy, and this one's width is 0.81 eV. By axis, the lowest plasmons are: 4.43 eV across c and 7.15 eV (a zero at 1.65 eV is too damped) along c.", "Up to 8 eV, the mean ε₂ of the transitions between bands has a local peak of 5.1 at 5.1 eV. For light polarised across c, the ε₂ of the transitions between bands is already over 1 at 0.3 eV, the lowest energy that is looked at, so no onset is given. It is over 1 at the plasmon, so no clear window, in which it would stay under 1, opens there.", "At 633 nm, depending on the polarisation, it reflects 61% across c and 64% along c, a contrast of 3 points.", "Between 0.5 and 5 eV, a small sphere of it in water absorbs with its most prominent peak at 3.68 eV, where its cross-section for each volume is 121 μm² per μm³ and ε is −2.3 + 2.6i for the polarisation that absorbs most. The sphere's plasmon needs ε₁ near −3.5 and a small ε₂.", "From 7.16 eV to 8 eV, the highest that is looked at, ε₁ is negative for one polarisation and positive for another, and that is the widest of several such stretches. But to count as hyperbolic it has to be larger in size than ε₂ in both, and no such range is 0.05 eV wide. Within that stretch it comes nearest at 7.63 eV, where ε is −0.43 + 1.5i across c and 0.54 + 1.9i along c."]}, "run_times": {"this_property": ["r²SCAN single point with independent-particle optics (11 atoms, 225 k-points, 174 bands, k·p interpolation between the k-points): 2.4 min on 4 vCPUs (Intel Xeon)."]}}